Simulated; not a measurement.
{"formula": "Mg2Cd3Se5", "space_group": "I-4m2", "property": "point defect", "of": {"defect": "In on Cd's site", "site": ["Cd", "4e", 0, 0, 0.1984]}, "method": {"name": "DD-RSH-CAM supercell at one k-point, with the atoms held where r²SCAN+rVV10 left them after a search in PBEsol, and corrected for its size", "program": "VASP 6.6.1, with our DFT code for the band gap and the permittivities, and pydefect 0.10.1 for the correction", "known_error": "Seventeen donors' levels were 0.19 eV from measured ones on average, but the six deeper than 0.1 eV were 0.4 off and the worst 1.7."}, "notes": ["Only the nearest neighbours are listed, so longer bonds may be left out.", "A shallow level's depth isn't the hybrid's own, since the model takes its mass and permittivity from the study in r²SCAN.", "The remaining notes are on the crystal's structure and ground state.", "The gap in r²SCAN+rVV10 is typically 20 to 30% too narrow, by our tests."], "caution": "Some of these results are doubtful; see the notes after them.", "values": {"host_band_gap_eV": 2.92, "stable_charges": [1, 0], "transition_levels": [{"charges": "+1/0", "above_valence_band_eV": 2.89, "below_conduction_band_eV": 0.03, "kind": "shallow donor"}]}, "structure": {"cell": {"a": 4.272, "c": 30.034}, "sites": [["Mg", "4e", 0, 0, 0.4008], ["Cd", "2a", 0, 0, 0], ["Cd", "4e", 0, 0, 0.1984], ["Se", "2c", 0, 0.5, 0.25], ["Se", "4f", 0, 0.5, 0.0518], ["Se", "4f", 0, 0.5, 0.6466]], "relaxed_in": "r²SCAN+rVV10", "starting_structure": "a calculated one, made by putting other elements into a structure from the Materials Project or the Crystallography Open Database and relaxing it with the learned potential PET-OMat"}, "ground_state": {"method": "r²SCAN+rVV10", "program": "our DFT code", "energy_above_hull_meV_per_atom": 12, "magnetic_order": "none"}, "notes_on_the_results": {"notes": ["Charges from +1 to −1 were calculated, in a supercell of 50 atoms whose images lie 9.6 Å apart. There, at one mean-value k-point, away from Γ, VASP relaxed ten defect structures with PBEsol, and then, with r²SCAN+rVV10, the best at each charge that the defect held. A relaxation stops, often at its first step in the second functional, once it is predicted to gain under 4 meV more in the first or 8 meV in the second, and that gain is counted. One that runs out of steps may have up to 50 meV left. The size correction (after Kumagai and Oba) uses a static permittivity of 8.2 to 8.4 by axis. Of two sites it is on the one that is lowest at a charge of +1, by 0.04 eV in PBEsol. Its other charges were started only there, and on another site its levels may differ.", "VASP then ran DD-RSH-CAM on three of the defect's structures and on the perfect cell, with the atoms held. Those are the states that were stable in r²SCAN or might become so, and the hybrid hasn't tested any other charge. The valence-band top is the perfect cell's highest level, moved by r²SCAN's step from its k-point to the true top, and the gap of 2.9 eV is DD-RSH-CAM's by our DFT code. DD-RSH-CAM's share of exact exchange falls from 100% at short range to 18% at long range, which is the inverse of the crystal's electronic permittivity, and is half way between at 0.4 Å.", "As the Fermi level rises through the gap, the defect's charge goes from +1 to 0. (+1/0) is shallow: no deeper state of its electron was found, and a hydrogen-like model with a calculated band mass of 0.16 free-electron masses binds it by roughly 0.032 eV. No negative state was found to be stable in the gap (though the crossing (+1/−1) lies only 0.28 eV inside the conduction band).", "Counting from the valence-band top, the study from r²SCAN+rVV10's energies, in HSE06's gap of 2.3 eV, has (+1/0) shallow, about 0.032 eV from the conduction-band bottom by a hydrogen-like model.", "At a charge of +1, it has 4 Se at 2.59 Å, where Cd had 4 Se at 2.64 Å."]}, "run_times": {"this_property": ["Our DFT code, r²SCAN DFPT permittivity and Born charges with their ground state (10 atoms, 81 k-points, further k-points of its own for the field's response): 44 s on 16 vCPUs (AMD EPYC).", "Our DFT code, RPA@r²SCAN dielectric matrix at one q-point with its ground state (10 atoms, 9 k-points, 1,143 empty bands, 150 eV screening cutoff): 61 s on 16 vCPUs (AMD EPYC).", "Our DFT code, DD-RSH-CAM single point (10 atoms, 49 k-points): 64 s on 16 vCPUs (AMD EPYC).", "Our DFT code, r²SCAN single point, 2 runs (10 atoms): 13 s (49 k-points) and 19 s (144 k-points) on 4 vCPUs (AMD EPYC).", "Our DFT code, r²SCAN single point with band energies, 2 runs (10 atoms, 49 k-points): 12 s (bands at 3 k-points) and 20 s (bands at 33 k-points) on 4 vCPUs (AMD EPYC).", "Our DFT code, HSE06 single point (10 atoms, 49 k-points): 53 s on 16 vCPUs (AMD EPYC).", "Our DFT code, r²SCAN single point with band energies (10 atoms, 81 k-points, bands at 4 k-points): 10 s on 4 vCPUs (Intel Xeon 6975P-C).", "Our DFT code, r²SCAN DFPT Γ-point phonons, permittivity and Born charges with their ground state (10 atoms, 81 k-points, further k-points of its own for the field's response): 3.2 min on 4 vCPUs (Intel Xeon 6975P-C).", "pydefect, finite-size charge corrections, 17 runs: 2 to 3 s each on 4 vCPUs (AMD EPYC), summing to 44 s.", "Its runs, timed or not, include those on the perfect crystal, and the semilocal search for the defect's structures."]}}